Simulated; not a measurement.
{"formula": "CsBiF6", "space_group": "R-3", "property": "point defect", "of": {"defect": "interstitial F"}, "method": {"name": "r²SCAN supercell at one k-point, searched from several starting structures in PBEsol, corrected for its size, and set against HSE06's band edges", "program": "VASP 6.6.1, with our DFT code for the band edges and the permittivity, and pydefect 0.10.1 for the correction"}, "notes": ["Charges from +1 to −1 were calculated, in a supercell of 48 atoms whose images lie 9.6 Å apart. There, at one mean-value k-point, away from Γ, VASP relaxed nine defect structures with PBEsol, and then, with r²SCAN, the best at each charge that the defect held. A relaxation stops, often at its first step in the second functional, once it is predicted to gain under 4 meV more in the first or 8 meV in the second, and that gain is counted. One that runs out of steps may have up to 50 meV left. The size correction (after Kumagai and Oba) uses a static permittivity of 5.0 to 5.3 by axis.", "The remaining notes are on the crystal's structure and ground state.", "The gap of a halide in r²SCAN is typically 25 to 35% too narrow, by our tests."], "caution": "Some of these results are doubtful; see the notes after them.", "structure": {"cell": {"a": 7.975, "c": 8.173}, "sites": [["Cs", "3a", 0, 0, 0], ["Bi", "3b", 0, 0, 0.5], ["F", "18f", 0.0503, 0.2229, 0.6456]], "relaxed_in": "r²SCAN", "starting_structure": "a measured one from the Crystallography Open Database"}, "values": {"host_band_gap_eV": 5.4, "stable_charges": [1, 0, -1], "transition_levels": [{"charges": "+1/0", "above_valence_band_eV": 1.46, "below_conduction_band_eV": 3.93}, {"charges": "0/-1", "above_valence_band_eV": 3.23, "below_conduction_band_eV": 2.17}], "formation_energy_with_fermi_level_at_valence_band_top_eV": {"+1": 0.4, "0": 1.86, "-1": 5.09}, "formation_energy_with_fermi_level_in_mid_gap_eV": 1.86, "growth_for_these_energies": {"favours_the_defect": "most", "chemical_potentials_from_elements_at_0_K_eV": {"F": -1.09}, "in_equilibrium_with": ["F₂ gas at 1000 K and 1 bar"]}, "opposite_growth": {"chemical_potentials_from_elements_at_0_K_eV": {"F": -1.32}, "in_equilibrium_with": ["solid Cs₃BiF₈ from Alexandria", "solid CsBi₃F₁₀ from Alexandria"], "adds_to_formation_energy_eV": 0.23}, "unpaired_electrons": {"+1": 0, "0": 1, "-1": 0}, "capture_of_a_carrier": {"charge_before": -1, "captures": "hole", "zero_phonon_line_eV": 3.23, "relaxation_energy_eV": 1.1, "mean_phonon_energy_meV": 22, "huang_rhys_factor": 50.1, "classical_barrier_to_nonradiative_capture_eV": 1.03, "emission_peak_if_radiative_eV": 2.13, "emission_width_at_300_K_eV": 0.58}}, "ground_state": {"method": "r²SCAN", "program": "our DFT code", "energy_above_hull_meV_per_atom": 0, "magnetic_order": "none"}, "notes_on_the_results": {"notes": ["Aligned by the mean electrostatic potential, HSE06's valence-band top lies 1.10 eV below r²SCAN's, and its conduction-band bottom 0.41 eV above r²SCAN's, whose gap is 3.89 eV with the supercell's settings. These values leave out spin–orbit coupling, which widens the ground state's gap by 0.02 eV. Unless it is said below, a deep level stays put while those edges move, so its depth changes by that edge's shift.", "At a charge of −1, it has 1 Bi at 2.10 Å, 2 F at 2.39 to 2.47 Å and 1 Cs at 2.91 Å, and one F atom has moved 1.0 Å away from it. At a charge of 0, with one unpaired electron and 92% of the atoms' spin on two F, it has 1 F at 1.95 Å and 1 Bi at 2.20 Å, and one F atom has moved 0.8 Å away from it. At a charge of +1, it has 2 F at 1.72 Å.", "From its element at 0 K, whatever else that would form, it costs 1.09 eV less.", "At a charge of −1 the defect can capture a hole from the valence-band top, which frees 3.23 eV. The atoms then move, by 7.7 amu^½ Å in mass-weighted distance, and give 1.10 eV to phonons, so the emission peaks at 2.13 eV. Of that relaxation, 0.49 eV is the correction for the cell's size, mostly for the ions' polarisation beyond it. The motion and its forces are only those within the cell. By the forces that set off that motion, the phonons' mean energy is 22 meV, and so the Huang–Rhys factor is 50. That makes the band 0.37 eV wide at half its height in the cold, and 0.58 eV at 300 K. The two states' parabolas cross 1.0 eV up, which is the classical barrier to capture without light. Any error in HSE06's gap passes into these energies. Stiff modes rule the phonons' mean energy, so the Huang–Rhys factor is a lower bound. The hole is taken from its band's edge, though by this method it first traps itself in this crystal, by 1.51 eV, which would lower the zero-phonon line by as much. In our tests in GaN, this method's emission peaks were 0.15 to 0.9 eV too low.", "F₂ is taken as no richer than at 1000 K and 1 bar, and all else is at 0 K. With the Fermi level less than 0.31 eV below the conduction-band bottom its energy is below zero, so it would form until it had pushed the Fermi level back.", "By this method, the last hole at a charge of +1 is bound hardly more deeply, if at all, than one that traps itself in the perfect crystal, which gains 1.51 eV with its self-interaction avoided. So it may belong or pass to the host, and that charge may not be stable. Each charge's spin was chosen at a k-point that splits degenerate levels, and in PBEsol unless another came close there, so a higher one may be the true one. Only its likeliest places were calculated, so a lower one may have been missed. Only the nearest neighbours are listed, so longer bonds may be left out. In such a compound of Bi, HSE06's gap may be too wide as well as too narrow, and the levels' depths err with it. The edges' error also passes into the formation energies of charged states, and of those with a shallow or localised carrier."], "on_the_method": {"known_error": "This sort of defect wasn't checked systematically, but donors' levels deeper than 0.1 eV were 0.4 eV from measured ones on average, and anion vacancies' 0.6 eV; formation energies were 0.5 eV off for Schottky and Frenkel pairs, nearly all in halides, and a like calculation of neutral oxygen vacancies was 0.8 eV off."}}, "run_times": {"this_property": ["Our DFT code, r²SCAN single point (8 atoms, 81 k-points): 3 s on 4 vCPUs (AMD EPYC 9R45).", "Our DFT code, HSE06 single point with band energies (8 atoms, 54 k-points, bands at 1 k-point): 17 s on 16 vCPUs (Intel Xeon).", "Our DFT code, r²SCAN single point with band energies (8 atoms, 128 k-points, bands at 4 k-points): 7 s on 4 vCPUs (Intel Xeon).", "Our DFT code, r²SCAN DFPT Γ-point phonons, permittivity and Born charges with their ground state (8 atoms, 81 k-points, further k-points of its own for the field's response): 14 s on 16 vCPUs (AMD EPYC).", "pydefect, finite-size charge corrections, 10 runs: 2 to 3 s each on 4 vCPUs (Intel Xeon), summing to 25 s.", "Its runs, timed or not, include those on the perfect crystal, and any on an element, but not those behind its hull of competing phases."]}}